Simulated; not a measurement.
{"formula": "Ca2Au6Si", "space_group": "Fm-3m", "property": "Bader charges", "method": {"name": "r²SCAN, with Bader's analysis of the density", "program": "our DFT code", "known_error": "In our tests on over 100 crystals, our DFT code's and VASP's mean charges of an element differed by 0.01 e in the median, and by about 0.3 e at most, in perchlorates, where our DFT code's match a calculation with all the electrons."}, "notes": ["A Bader charge is not an oxidation state: in a salt it's usually smaller, and in an alloy it also counts how the atoms share the space.", "Our own script averages the atoms' charges, and gives any maximum of the density on a bond between two like atoms of a non-metal or metalloid to those atoms.", "Electrons between the atoms, as in an electride, count as an atom's unless the density has a maximum there.", "The values leave out spin–orbit coupling."], "structure": {"cell": {"a": 9.017}, "sites": [["Ca", "8c", 0.25, 0.25, 0.25], ["Au", "24e", 0.2716, 0, 0], ["Si", "4a", 0, 0, 0]], "relaxed_in": "r²SCAN", "starting_structure": "a calculated one from the Open Quantum Materials Database"}, "values": {"mean_charges_e": {"Ca": 1.49, "Au": -0.72, "Si": 1.36}, "mean_basin_volumes_Å3": {"Ca": 13.3, "Au": 24.5, "Si": 9.5}}, "ground_state": {"method": "r²SCAN", "program": "our DFT code", "energy_above_hull_meV_per_atom": 57, "magnetic_order": "none"}, "run_times": {"this_property": ["Our DFT code, r²SCAN single point with Bader charges (9 atoms, 8×8×8 k-mesh): 13 s on 4 vCPUs (AMD EPYC)."]}}